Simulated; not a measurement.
{"formula": "MoFeGe", "space_group": "F-43m", "property": "spin–orbit splittings at the band edges", "method": {"name": "r²SCAN with spin–orbit coupling", "program": "dft", "known_error": "In our tests on 11 semiconductors with no atom heavier than tellurium, r²SCAN's split-off energies were typically 5% under the measured ones (in Carrier and Wei, arXiv:cond-mat/0403409), while its gaps are usually too narrow, and its spin splittings have had only one test against measurement (Sakano et al., arXiv:1205.3005)."}, "notes": ["The bands, and so the gap, were made self-consistent with spin–orbit coupling, with no atom moved.", "The remaining notes are on the crystal's structure and ground state.", "r²SCAN puts the magnetic metals Cr, Fe and Co too low in energy beside many of their compounds, so one that has been made can seem unstable, most of all where that element is among its competing phases.", "In an intermetallic compound, boride, carbide or silicide of a transition metal, the gap in r²SCAN can be too wide as well as too narrow."], "structure": {"cell": {"a": 5.581}, "sites": [["Mo", "4a", 0, 0, 0], ["Fe", "4c", 0.25, 0.25, 0.25], ["Ge", "4b", 0.5, 0.5, 0.5]], "relaxed_in": "r²SCAN", "starting_structure": "a calculated one from the Alexandria database"}, "values": {"r²SCAN_gap_without_the_coupling_eV": 0.05, "r²SCAN_gap_with_the_coupling_eV": 0.0}, "ground_state": {"method": "r²SCAN", "program": "dft", "energy_above_hull_meV_per_atom": 70, "magnetic_order": "none"}, "notes_on_the_results": {"notes": ["With the coupling any gap is under 0.05 eV in this functional, so there are no band edges to tell of.", "HSE06 with the coupling keeps a gap, of 0.53 eV."]}, "run_times": {"this_property": ["r²SCAN+SOC single point with band energies (3 atoms, 7×7×7 k-mesh, with a search for the band edges over many further k-points): 10 s on 4 vCPUs (AMD EPYC)."]}}